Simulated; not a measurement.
{"formula": "Y4Rh4Ga", "space_group": "C2/m", "property": "electric field gradients and quadrupole couplings", "method": {"name": "r²SCAN", "program": "dft", "known_error": "In our tests on 74 crystals, 83 quadrupole couplings of various elements lay typically 10% from the measured ones, and within 25% four times in five, though small ones can be far off."}, "notes": ["The gradients are for atoms at rest. Vzz is the tensor's principal value of largest size. A coupling is the size of eQVzz/h, for the isotope's tabulated quadrupole moment Q (Stone, IAEA, INDC(NDS)-0833, 2021). A site's number counts its element's sites in the structure's order."], "caution": "Some of these results are doubtful; see the notes after them.", "structure": {"cell": {"a": 10.407, "b": 4.022, "c": 9.507, "beta": 111}, "sites": [["Y", "4i", 0.1043, 0, 0.3867], ["Y", "4i", 0.2461, 0, 0.8357], ["Rh", "4i", 0.3814, 0, 0.3797], ["Rh", "4i", 0.4577, 0, 0.1334], ["Ga", "2a", 0, 0, 0]], "relaxed_in": "r²SCAN", "starting_structure": "a guess, made by putting other elements into another crystal's structure, and relaxing or resizing it with learned potentials"}, "values": {"sites": {"Y1": {"Vzz_1e21_V_per_m2": 1.83, "asymmetry": 0.78}, "Y2": {"Vzz_1e21_V_per_m2": 5.2, "asymmetry": 0.88}, "Rh1": {"Vzz_1e21_V_per_m2": 7.03, "asymmetry": 0.67}, "Rh2": {"Vzz_1e21_V_per_m2": -10.6, "asymmetry": 0.94}, "Ga": {"Vzz_1e21_V_per_m2": 12.3, "asymmetry": 0.47, "Vzz_axis": "at 89° to its shortest bond (to Rh)", "isotope": "69Ga", "quadrupole_coupling_size_MHz": 51.1, "highest_NQR_line_MHz": 26.5}}}, "ground_state": {"method": "r²SCAN", "program": "dft", "energy_above_hull_meV_per_atom": 31, "magnetic_order": "none"}, "notes_on_the_results": {"notes": ["By Löwdin's projections, Ga's p orbital along the axis of Vzz holds 0.70 electrons, and the two across it 0.81 each on average. These counts move charge from anions to cations, so they compare only between sites with like neighbours, and to about 0.03 electron. In our tests an imbalance of under 0.2 electron followed the gradient poorly.", "At Y1, Y2, Rh1 and Rh2, a coarser mesh of k-points may change the gradient by up to a quarter, or by 0.04 × 10²¹ V/m² where it is small.", "Where the asymmetry is near 1, Vzz's sign and axis say little."]}, "run_times": {"this_property": ["r²SCAN single point with electric field gradients, 2 runs (9 atoms): 18 s (1,024 k-points) and 34 s (2,304 k-points) on 16 vCPUs (AMD EPYC).", "r²SCAN single point (9 atoms, 480 k-points): 14 s on 16 vCPUs (AMD EPYC).", "Together these used 18 vCPU-minutes."]}}